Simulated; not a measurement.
{"formula": "Nb14WAu", "space_group": "Cmmm", "property": "relaxed structure and formation energy", "method": {"name": "r²SCAN", "program": "dft", "known_error": "On alloys and other crystals with few anions or none in our tests, it missed measured formation enthalpies by 0.05 eV per atom and volumes by 1.5% on average. Its competing phases and elements may have used any of our builds. Put on one zero, their energies agreed within 0.13 meV per atom in nine of ten, but about one magnetic run in fifty ended in another state."}, "notes": ["A learned potential took the relaxation's first steps, and DFT finished it. No distortion of lower symmetry was looked for, except any that an order of spins or orbitals brings, so the crystal may be unstable against one.", "The values with spin–orbit coupling rest on a further run, with no atom moved. All the others leave it out.", "The hull is built from a list of measured and predicted phases of these elements, in the same method. Most of those were relaxed by a learned potential and then loosely by DFT, which in a few left the potential's cell as it was.", "In our tests the cohesive energies of 22 transition metals missed by 0.4 eV per atom on average, and a compound carries its elements' errors in proportion.", "The states at the Fermi level are averaged over about 0.1 eV.", "A label such as Nb1 counts that element's sites, in the structure's order.", "The formation energy is relative to bcc Nb, bcc W and fcc Au.", "Our list of phases has no other structure of this formula, so none was compared."], "values": {"formation_energy_eV_per_atom": -0.032, "energy_above_hull_meV_per_atom": 15, "cohesive_energy_eV_per_atom": 6.37, "band_gap_eV": 0.0, "states_at_fermi_level_per_eV_per_atom": 0.91, "unenhanced_sommerfeld_coefficient_mJ_per_K2_per_mol_of_atoms": 2.14, "density_g_per_cm3": 9.83, "volume_Å3_per_atom": 17.75, "magnetic_order": "none", "formation_energy_with_spin_orbit_eV_per_atom": -0.037, "band_gap_with_spin_orbit_eV": 0.0, "states_at_fermi_level_with_spin_orbit_per_eV_per_atom": 0.91, "dimensions_of_bonding": 3, "is_polar": false, "nearest_neighbours_Å": {"Nb–Nb": 2.78, "Nb–W": 2.78, "Nb–Au": 2.85}, "neighbours": {"Nb1, Nb2 and Nb3": "14 Nb (8 at 2.78 to 2.88 and 6 at 3.28 to 3.31 Å)", "Nb4": "10 Nb (4 at 2.79, 4 at 3.28 and 2 at 3.30 Å), 2 W at 2.88 Å and 2 Au at 2.88 Å", "Nb5": "12 Nb (8 at 2.79 to 2.91 and 4 at 3.29 to 3.31 Å), 1 Au at 3.25 Å and 1 W at 3.27 Å", "Nb6": "1 W at 2.78 Å, 12 Nb at 2.78 to 3.43 Å and 1 Au at 2.85 Å", "W": "12 Nb (4 at 2.78, 4 at 2.88 and 4 at 3.27 Å) and 2 Au at 3.30 Å", "Au": "12 Nb (4 at 2.85, 4 at 2.88 and 4 at 3.25 Å) and 2 W at 3.30 Å"}, "lowest_mixture_of_other_formulas": [{"formula": "Nb7Au", "space_group": "P4/mmm", "share_of_atoms": 0.5, "formation_energy_eV_per_atom": -0.079, "structure_is_by_analogy": true}, {"formula": "Nb", "share_of_atoms": 0.375}, {"formula": "NbW", "space_group": "Fd-3m", "share_of_atoms": 0.125, "formation_energy_eV_per_atom": -0.058, "structure_is_from": "OQMD"}], "energy_above_that_mixture_meV_per_atom": 15}, "structure": {"cell": {"a": 6.592, "b": 9.441, "c": 9.126}, "sites": [["Nb", "2a", 0, 0, 0], ["Nb", "2b", 0.5, 0, 0], ["Nb", "4e", 0.25, 0.25, 0], ["Nb", "4f", 0.25, 0.25, 0.5], ["Nb", "8n", 0, 0.2485, 0.2532], ["Nb", "8o", 0.2599, 0, 0.2501], ["W", "2c", 0.5, 0, 0.5], ["Au", "2d", 0, 0, 0.5]], "relaxed_in": "r²SCAN", "before_relaxation": {"source": "a calculated one from the Alexandria database", "space_group": "Cmmm", "cell": {"a": 6.624, "b": 9.477, "c": 9.182}, "sites": [["Nb", "2a", 0, 0, 0], ["Nb", "2b", 0.5, 0, 0], ["Nb", "4e", 0.25, 0.25, 0], ["Nb", "4f", 0.25, 0.25, 0.5], ["Nb", "8n", 0, 0.2486, 0.2534], ["Nb", "8o", 0.26, 0, 0.2498], ["W", "2c", 0.5, 0, 0.5], ["Au", "2d", 0, 0, 0.5]]}}, "notes_on_the_results": {"notes": ["No lower state came from starting with parallel or opposed spins."]}, "run_times": {"relaxation_and_ground_state": ["The learned potential PET-MAD, first guess at the structure, which DFT may not use (16 atoms): 11 s on 4 vCPUs (Intel Xeon).", "r²SCAN single point, 3 runs (16 atoms): from 14 s (144 k-points, light settings) to 26 s (32 k-points, spin-polarised) on 4 vCPUs (AMD EPYC), summing to 61 s.", "r²SCAN single point, 18 runs: from 7 s (16 atoms, 144 k-points, spin-polarised, light settings) to 25 s (32 atoms, 72 k-points, spin-polarised, light settings) on 16 vCPUs (AMD EPYC), summing to 3.9 min.", "r²SCAN relaxation, 2 runs (16 atoms): 20 s (144 k-points, 8 steps) and 34 s (768 k-points, 4 steps) on 16 vCPUs (AMD EPYC).", "r²SCAN single point with band energies (16 atoms, 144 k-points, bands at 140 k-points): 14 s on 16 vCPUs (AMD EPYC).", "r²SCAN single point with density of states (16 atoms, 90 k-points, 720-point k-mesh for the density of states): 9 s on 16 vCPUs (AMD EPYC).", "r²SCAN+SOC single point with density of states (16 atoms, 90 k-points, 720-point k-mesh for the density of states): 59 s on 16 vCPUs (AMD EPYC).", "Together these used 1.7 vCPU-hours."]}}